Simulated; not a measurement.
{"formula": "La2Ni4Ga5", "space_group": "Fmmm", "property": "optical response and colour of a metal", "method": {"name": "r²SCAN", "program": "dft", "known_error": "In our tests on 21 metals, its reflectance near 633 nm missed the measured one by 4 percentage points in the median, but by 19 to 28 in copper, TiN and AuAl₂, and in an earlier test by 38 in VN."}, "notes": ["The spectrum is that of independent particles, without local fields or spin–orbit coupling. The free electrons' damping isn't calculated, but taken as 0.1 eV. The transitions between bands are smeared by 0.1 eV, and their lifetimes, which would smooth peaks and dips, are left out.", "A reflectance is a flat surface's at normal incidence, and the colour is that of its mirror reflection in daylight. They and ε are means over polarisations. The film is free-standing and has that mean ε, and the sunlight is AM1.5G. The sphere is far smaller than the wavelength, and a value for a range is a mean over photon energy.", "r²SCAN misplaces the f levels of La, so the transitions from or to them are unreliable.", "The lowest plasmon is taken as the first energy at which ε₁ rises through zero with an ε₂ under 2, or under 5 if that zero is sharp. The strongest peak of energy loss can lie far higher. Over 8 eV ε₁ often grazes zero, so the plasmon can be many eV wide, and another zero could have counted. Its energy hasn't been tested against measurement."], "structure": {"cell": {"a": 5.331, "b": 9.355, "c": 15.126}, "sites": [["La", "8i", 0, 0, 0.363], ["Ni", "16m", 0, 0.1534, 0.1307], ["Ga", "4a", 0, 0, 0], ["Ga", "8e", 0.25, 0.25, 0], ["Ga", "8f", 0.25, 0.25, 0.25]], "relaxed_in": "r²SCAN", "starting_structure": "a calculated one from the Alexandria database"}, "values": {"unscreened_plasma_energy_of_free_electrons_eV": 3.53, "least_unscreened_plasma_energy_over_polarisations_eV": 2.8, "polarisation_of_plasmon_and_onset": "along a", "lowest_plasmon_eV": 13.95, "interband_onset_eV": null, "reflectance_percent": {"450 nm": 47, "550 nm": 50, "633 nm": 49, "650 nm": 50}, "permittivity_at_633_nm": {"ε1": 1.1, "ε2": 18}, "interband_ε2": {"0.5 eV": 78, "0.75 eV": 43, "1 eV": 26, "1.25 eV": 21, "1.5 eV": 19, "2 eV": 17, "3 eV": 13, "5 eV": 9.2}, "colour_CIELAB": {"L*": 76, "a*": -1, "b*": 2, "C*": 3}, "sunlight_absorbed_by_an_opaque_piece_percent": 44, "daylight_through_a_10_nm_film_percent": 27, "width_of_hyperbolic_range_eV": 0.0, "absorption_of_a_small_sphere_in_water_um2_per_um3": {"400 to 700 nm": 16, "700 to 1350 nm": 6.8}, "mean_interband_ε2_from_800_to_2500_nm": 34}, "ground_state": {"method": "r²SCAN", "program": "dft", "energy_above_hull_meV_per_atom": 55, "magnetic_order": "none"}, "notes_on_the_results": {"notes": ["The free electrons' plasma energy is 3.53 eV (4.0 along a, 3.7 along b and 2.8 along c). The plasmon is given for light polarised along a, where the crystal conducts best. That polarisation's ε₁ first rises through zero at 1.28 eV, but with an ε₂ of 24 that is too damped to count as a plasmon. The lowest zero that is sharp, or has little loss, is the plasmon at 13.95 eV.", "For light polarised along a, the ε₂ of the transitions between bands is already over 1 at 0.3 eV, the lowest energy that is looked at, so no onset is given. A clear window, in which it stays under 1 just above the plasmon, is looked for only where the plasmon lies under 5 eV.", "At 633 nm, by axis, ε is 0.02 + 23i along a, 3.0 + 11i along b and 0.16 + 19i along c. Depending on the polarisation, it reflects 56% along a, 39% along b and 53% along c, a contrast of 16 points by the unrounded values.", "The absorption of a small sphere of it in water has no strong, clear peak between 0.5 and 5 eV, but rises to 57 μm² per μm³ by 5 eV. The sphere's plasmon needs ε₁ near −3.5 and a small ε₂.", "From 2.00 eV to 3.37 eV, ε₁ is negative for one polarisation and positive for another, and that is the widest of several such stretches. But to count as hyperbolic it has to be larger in size than ε₂ in both, and no such range is 0.05 eV wide. Within that stretch it comes nearest at 2.28 eV, where ε is −3.3 + 19i along a, 2.5 + 12i along b and −0.22 + 17i along c."]}, "run_times": {"this_property": ["r²SCAN single point with independent-particle optics (11 atoms, 324 k-points, 182 bands, k·p interpolation between the k-points): 3.2 min on 4 vCPUs (AMD EPYC)."]}}